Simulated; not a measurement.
{"material": "amorphous As₄₇Ge₉Te₄₄", "nominal_atomic_percent": {"As": 47.0, "Ge": 9.0, "Te": 44.0}, "how_its_cells_were_made": "A learned potential (a NEP) cooled 6 melts of about 100 atoms (starting temperature 1200 K) at 0.7 K/ps, under 0.3 GPa, and another, PET-MAD, annealed them. VASP, in r²SCAN+rVV10 without spin, then relaxed each glass's atoms and volume at 0 K. The melts were cooled under a load, which was chosen to bring six trial glasses near their measured densities. So fast a quench leaves more disorder than a real glass has, and the composition may really crystallise or unmix.", "cell": "Number 1 of 6. One cell's values scatter about the glass's.", "atoms_in_the_cell": {"As": 46, "Ge": 9, "Te": 43}, "structure": {"method": "A learned potential's quench, last relaxed in r²SCAN+rVV10 by our DFT code.", "cubic_cell_side_angstrom": 14.488, "positions_angstrom": {"As": [[3.85, 4.17, 13.51], [11.53, 13.54, 0.05], [10.08, 8.38, 10.33], [13.86, 3.26, 13.87], [4.46, 1.8, 13.91], [7.85, 9.06, 11.28], [8.89, 5.97, 2.88], [10.61, 10.37, 8.98], [10.7, 1.76, 4.57], [12.04, 9.41, 7.14], [0.02, 2.71, 8.55], [2.76, 0.78, 6.91], [6.79, 7.03, 10.22], [12.3, 3.13, 3.11], [14.21, 6.0, 11.47], [6.36, 1.77, 0.98], [3.5, 3.13, 6.62], [8.22, 5.3, 7.3], [7.06, 4.76, 5.18], [3.18, 10.16, 0.27], [5.9, 14.38, 8.76], [9.46, 13.82, 11.46], [12.09, 2.31, 6.56], [0.27, 8.01, 10.15], [7.71, 7.63, 7.97], [3.04, 12.61, 3.88], [8.61, 8.97, 0.98], [11.63, 14.13, 3.74], [13.39, 0.18, 10.79], [10.87, 8.78, 3.92], [11.36, 8.51, 12.49], [14.31, 10.44, 3.61], [4.11, 3.43, 9.02], [10.46, 7.56, 1.8], [4.77, 13.87, 6.53], [12.55, 11.49, 10.05], [8.25, 2.97, 14.34], [14.45, 8.46, 2.15], [0.29, 0.25, 8.69], [12.99, 2.61, 10.57], [11.86, 6.09, 12.25], [12.89, 0.0, 7.04], [7.22, 7.9, 2.75], [3.28, 2.59, 3.22], [11.04, 14.18, 8.67], [5.54, 3.43, 2.6]], "Ge": [[4.27, 9.81, 10.33], [1.54, 4.44, 0.03], [13.38, 7.61, 8.13], [6.72, 11.77, 13.35], [13.29, 9.56, 11.35], [1.91, 12.41, 12.17], [7.82, 5.2, 0.76], [5.45, 7.99, 7.01], [5.92, 2.77, 6.17]], "Te": [[2.53, 7.96, 2.0], [2.88, 0.91, 1.29], [6.57, 12.48, 1.48], [13.65, 6.77, 4.03], [0.76, 7.35, 6.26], [3.5, 7.79, 8.74], [4.6, 8.82, 12.74], [8.35, 9.59, 4.4], [11.97, 5.44, 8.51], [7.22, 2.13, 8.35], [2.61, 10.67, 5.62], [12.3, 5.21, 0.26], [8.67, 5.21, 10.75], [10.51, 12.35, 5.34], [1.43, 0.06, 4.71], [4.01, 12.71, 13.74], [13.52, 1.55, 1.36], [6.14, 0.62, 4.71], [1.19, 6.85, 13.52], [5.07, 5.46, 1.03], [0.26, 10.6, 13.26], [10.61, 2.18, 9.58], [11.91, 10.78, 2.5], [9.81, 14.3, 1.87], [6.68, 10.67, 9.55], [10.14, 11.79, 13.03], [7.1, 3.31, 11.97], [14.05, 3.25, 5.08], [2.71, 11.89, 9.72], [1.66, 4.57, 2.67], [5.34, 10.48, 6.13], [10.54, 5.76, 6.12], [14.08, 10.91, 7.94], [1.17, 12.06, 2.05], [0.93, 0.34, 12.45], [1.78, 4.04, 10.04], [7.1, 14.3, 12.48], [4.98, 6.34, 5.05], [10.98, 0.99, 12.84], [5.03, 10.26, 2.14], [3.87, 1.01, 10.01], [9.1, 14.18, 6.84], [8.26, 7.16, 13.6]]}}, "density": {"method": "The volume that VASP's r²SCAN+rVV10 gave after the learned potential's quench.", "known_error": "It was about 4% under the measured density in 32 chalcogenide glasses and films.", "g_per_cm3": 5.23}, "thermal_conductivity": {"method": "Calculated by the harmonic theory of Allen and Feldman, in r²SCAN+rVV10 without spin, by our plane-wave PAW DFT code. That relaxed the cell's atoms again at its volume, to 0.003 eV/Å, and found its force constants by perturbation theory, at 300 eV and Γ. They were interpolated to 4×4×4 wavevectors, with the long-ranged forces of the Born charges. A mode's diffusivity sums its couplings to the others by the heat flux, and we gave that sum's delta function a Gaussian's standard deviation of 0.37 meV, which is four spacings of the lower half of the modes. The modes have Bose–Einstein statistics, and the structure is frozen at every temperature. Anharmonicity, the long free paths of sound waves, any electrons' heat and a film's interfaces are left out.", "known_error": "It usually reads low, and it failed its check on changes. For about 35 chalcogenide glasses and films at room temperature, it gave a median of about 0.75 of the measured value, and 0.6 to 1.15 for eight in ten. Most bulk selenides read about 0.7, as did Ge₂Sb₂Te₅, the best-measured film, while one laboratory's films and two Te-rich glasses mostly read high. It followed the changes among bulk Ge–Ga–Se glasses, but among like tellurides it did worse than assuming none. Other temperatures are unchecked, and many such glasses soften or crystallise below 600 K.", "at_300_k_w_per_m_k": 0.123, "along_x_y_and_z_at_300_k_w_per_m_k": [0.133, 0.116, 0.121], "by_temperature_w_per_m_k": {"100 K": 0.115, "150 K": 0.12, "200 K": 0.122, "250 K": 0.123, "300 K": 0.123, "400 K": 0.124, "500 K": 0.124, "600 K": 0.124}}, "dielectric_response": {"method": "Perturbation theory in r²SCAN+rVV10 by our DFT code, on one shifted k-point, with the ions' part from the harmonic modes at Γ. One soft mode can dominate that part in a cell.", "known_error": "These weren't checked against measurements, and defect levels in a quenched cell's gap can inflate them. In 99 chalcogenide cells the electronic constant was a median 6% above that of a method in VASP, and the static one 9%. In this cell, the program warned that the k-points may be too few for this response.", "electronic_dielectric_constant": 14.8, "static_dielectric_constant": 22.1, "mean_born_charges_e": {"As": 0.45, "Ge": 1.92, "Te": -0.88}}, "run_times": ["r²SCAN+rVV10 relaxation, perturbation theory with a field and Allen–Feldman sums in our DFT code (98 atoms): 1,082 s on 16 vCPUs (AMD EPYC)."]}